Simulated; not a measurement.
{"formula": "Li4Y3ScS8", "space_group": "R-3m", "property": "electric field gradients and quadrupole couplings", "method": {"name": "r²SCAN", "program": "dft", "known_error": "In our tests on 74 crystals, 83 quadrupole couplings of various elements lay typically 10% from the measured ones, and within 25% four times in five, though small ones can be far off."}, "notes": ["The gradients are for atoms at rest. Vzz is the tensor's principal value of largest size. A coupling is the size of eQVzz/h, for the isotope's tabulated quadrupole moment Q (Stone, IAEA, INDC(NDS)-0833, 2021). A site's number counts its element's sites in the structure's order.", "The remaining notes are on the crystal's structure and ground state.", "The gap in r²SCAN is typically 20 to 30% too narrow, by our tests."], "values": {"sites": {"Li1": {"Vzz_1e21_V_per_m2": 0.025, "asymmetry": 0.0, "isotope": "7Li", "quadrupole_coupling_size_MHz": 0.025, "highest_NQR_line_MHz": 0.012}, "Li2": {"Vzz_1e21_V_per_m2": 0.017, "asymmetry": 0.55, "isotope": "7Li", "quadrupole_coupling_size_MHz": 0.016, "highest_NQR_line_MHz": 0.009}, "Y": {"Vzz_1e21_V_per_m2": 1.49, "asymmetry": 0.08}, "Sc": {"Vzz_1e21_V_per_m2": 0.055, "asymmetry": 0.0, "Vzz_axis": "along c", "isotope": "45Sc", "quadrupole_coupling_size_MHz": 0.294, "highest_NQR_line_MHz": 0.063}, "S1": {"Vzz_1e21_V_per_m2": 0.151, "asymmetry": 0.0, "isotope": "33S", "quadrupole_coupling_size_MHz": 0.254, "highest_NQR_line_MHz": 0.127}, "S2": {"Vzz_1e21_V_per_m2": 1.88, "asymmetry": 0.01, "isotope": "33S", "quadrupole_coupling_size_MHz": 3.16, "highest_NQR_line_MHz": 1.58}}}, "structure": {"cell": {"a": 7.714, "c": 18.456}, "sites": [["Li", "3a", 0, 0, 0], ["Li", "9e", 0.5, 0, 0], ["Y", "9d", 0.5, 0, 0.5], ["Sc", "3b", 0, 0, 0.5], ["S", "6c", 0, 0, 0.2506], ["S", "18h", 0.161, 0.839, 0.5818]], "relaxed_in": "r²SCAN", "starting_structure": "a calculated one from the Alexandria database"}, "ground_state": {"method": "r²SCAN", "program": "dft", "energy_above_hull_meV_per_atom": 9, "magnetic_order": "none"}, "run_times": {"this_property": ["r²SCAN single point with electric field gradients (16 atoms, 5×5×5 k-mesh): 20 s on 4 vCPUs (Intel Xeon)."]}}